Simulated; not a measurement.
{"formula": "FeV5Te12", "space_group": "P2_1/m", "property": "magnetic ground state among collinear orders", "method": {"name": "r²SCAN+rVV10", "program": "dft", "known_error": "On metals of V to Ni other than oxides and halides in our tests, it told rightly whether a magnet has a net moment or is an antiferromagnet in 82 of 96, made strong magnets' net moments 14% too large on average, and gave moments to 13 of 22 that have no magnetic order. Its competing phases and elements may have used any of our builds. Put on one zero, their energies agreed within 0.13 meV per atom in nine of ten, but about one magnetic run in fifty ended in another state."}, "notes": ["The moments are spins alone, and a site's is that within a sphere whose radius is about 0.4 of its atom's shortest bond.", "A label such as V1 counts that element's sites, in the structure's order.", "The values with spin–orbit coupling rest on a further run, with no atom moved and the spins started along c. All the others leave it out.", "The polarisation is averaged over about 0.1 eV.", "Moments that are too large can reverse the polarisation's sign, as they do in iron.", "In our tests, without rVV10, r²SCAN made most magnetic metals' net moments too large, a few by over half. A weak moment can be several times too large, and even a large one may not be real."], "caution": "Some of these results are doubtful; see the notes after them.", "structure": {"cell": {"a": 6.518, "b": 10.984, "c": 13.191, "beta": 97.43}, "sites": [["Fe", "2e", 0.2271, 0.25, 0.4979], ["V", "2e", 0.7147, 0.25, 0.0039], ["V", "4f", 0.2127, 0.59, 0.4998], ["V", "4f", 0.2848, 0.0769, 0.9975], ["Te", "2e", 0.1089, 0.25, 0.1093], ["Te", "2e", 0.3834, 0.25, 0.8646], ["Te", "2e", 0.5416, 0.25, 0.3848], ["Te", "2e", 0.9662, 0.25, 0.6359], ["Te", "4f", 0.0576, 0.0838, 0.367], ["Te", "4f", 0.1054, 0.5847, 0.1134], ["Te", "4f", 0.3858, 0.5831, 0.8599], ["Te", "4f", 0.4484, 0.0862, 0.609]], "relaxed_in": "r²SCAN+rVV10", "starting_structure": "a calculated one from the Alexandria database"}, "values": {"magnetic_order": "ferromagnetic", "kind_of_order_is_decided_in_this_method": false, "net_moment_μB_per_formula_unit": 9.18, "magnetisation_T": 0.23, "site_moments_μB": {"Fe": 2.46, "V1": 1.62, "V2": 1.63, "V3": 1.62, "Te2": -0.14, "Te1": -0.1, "Te3": -0.17, "Te4": -0.14, "Te7": -0.13, "Te6": -0.13, "Te8": -0.12, "Te5": -0.13}, "spin_polarisation_at_fermi_level_percent": 16, "with_spin_orbit": {"sizes_of_spin_moments_μB": {"Fe": 2.48, "V": 1.64, "Te": 0.13}, "net_spin_moment_μB_per_formula_unit": 9.33}, "without_it_on_the_same_k_points": {"sizes_of_spin_moments_μB": {"Fe": 2.46, "V": 1.62, "Te": 0.13}, "net_spin_moment_μB_per_formula_unit": 9.15}, "list_of_orders_from_another_structure_or_filling": [{"order": "parallel spins", "energy_meV_per_magnetic_atom": 0}, {"order": "spins opposed in none of the V–V pairs at 3.36 Å, none of the Fe–V pairs at 3.70 Å, none of the V–V pairs at 3.75 Å and half at 6.84 Å", "energy_meV_per_magnetic_atom": 3.2}, {"order": "spins opposed in none of the V–V pairs at 3.36 Å, none of the Fe–V pairs at 3.70 Å, none of the V–V pairs at 3.75 Å and all at 6.84 Å", "energy_meV_per_magnetic_atom": 7.0}, {"order": "Fe opposed to V (spins opposed in none of the V–V pairs at 3.36 Å, all of the Fe–V pairs at 3.70 Å, none of the V–V pairs at 3.75 Å and none at 6.84 Å)", "energy_meV_per_magnetic_atom": 24}, {"order": "spins opposed in all of the V–V pairs at 3.36 Å, half of the Fe–V pairs at 3.70 Å, half of the V–V pairs at 3.75 Å and half at 6.84 Å", "energy_meV_per_magnetic_atom": 44}]}, "ground_state": {"method": "r²SCAN+rVV10", "program": "dft", "energy_above_hull_meV_per_atom": 94}, "notes_on_the_results": {"notes": ["By their coarse meshes of k-points, the list's energies can be several meV off.", "The runs in the list of orders had another structure, spin state or filling of the orbitals than the ground state, so their energies don't measure the coupling of its spins.", "The crystal's relaxation began in space group C2/m with 18 atoms in the primitive cell, and didn't keep that symmetry.", "The magnetic order is undecided, since the lowest states are too close to rank with confidence. One of them has opposed spins and no net moment, and the values are for another.", "This is the lowest state found from 41 collinear starts. The list's distances and energies, per Fe or V atom, are from rougher runs with fewer k-points, on the structure to which parallel spins first relaxed. With the two compared states relaxed and with the full k-points, the best other state (spins opposed in none of the V–V pairs at 3.36 Å, half of Fe–V at 3.70 Å, half of V–V at 3.75 Å and none at 6.84 Å) lies 1.6 meV per Fe or V atom higher. The best other state turns over less often than the simplest orders do, as with two layers up and two down, or unevenly, as with one spin in four. Against parallel spins, the lowest of the simplest lies at +12.3 meV per Fe or V atom in the rougher runs. The list leaves out further states, from +11.2 up.", "Parallel spins gain 23 meV per Fe or V atom by a distortion that changes the crystal's symmetry, to which an opposed order led, and the comparison allows for that."]}}